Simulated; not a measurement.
{"formula": "KSc2InS4", "space_group": "P-6m2", "property": "refractive index and optical absorption", "method": {"name": "r²SCAN by independent particles, moved to HSE06's gap, without excitons, local fields, phonons or spin–orbit coupling", "program": "dft", "known_error": "In our tests on 54 crystals with direct gaps over 1.2 eV, it missed the refractive index measured below the gap by 3% on average, while Abbe numbers were about a quarter too high, and absorption near the edge was often only half the measured."}, "notes": ["The onsets share the error of HSE06's gap. In our tests on 150 semiconductors to which it gave 1 to 4 eV, HSE06 missed the measured gap by 0.3 eV on average, and was up to about 1 eV too narrow in ionic ones.", "The remaining notes are on the crystal's structure and ground state.", "The gap in r²SCAN is typically 20 to 30% too narrow, by our tests."], "caution": "Some of these results are doubtful; see the notes after them.", "structure": {"cell": {"a": 3.782, "c": 14.712}, "sites": [["K", "1a", 0, 0, 0], ["Sc", "2h", "1/3", "2/3", 0.2485], ["In", "1f", "2/3", "1/3", 0.5], ["S", "2g", 0, 0, 0.3454], ["S", "2i", "2/3", "1/3", 0.1524]], "relaxed_in": "r²SCAN", "starting_structure": "a calculated one from the Open Quantum Materials Database"}, "values": {"refractive_index_at_long_wavelengths": 2.62, "electronic_permittivity": 6.86, "refractive_index_at_589_nm": 2.89, "refractive_index_at_589_nm_by_polarisation": {"across c": 2.9, "along c": 2.86}, "birefringence_at_long_wavelengths": 0.011, "birefringence_at_589_nm": 0.033, "abbe_number": null, "onset_of_direct_absorption_at_1_per_μm_eV": 2.89, "onset_above_band_gap_eV": 1.05, "onset_of_direct_absorption_at_10_per_μm_eV": 2.97, "direct_absorption_at_589_nm_per_μm": 0, "efficiency_of_an_ideal_solar_cell_0.5_μm_thick_by_direct_absorption_percent": 3.7}, "ground_state": {"method": "r²SCAN", "program": "dft", "energy_above_hull_meV_per_atom": 35, "magnetic_order": "none"}, "notes_on_the_results": {"notes": ["Every transition is moved up by 0.62 eV, which makes the least direct gap 2.77 eV, as in HSE06. The band gap in HSE06 is 1.84 eV, and without phonons nothing is absorbed between the two.", "The transition across r²SCAN's least direct gap, at A, is weak: its Kane energy 2|p|²/m is 0.06 eV, as a mean over polarisations (0.10 across c and 0.00 along c). That is summed over the 4 transitions within about 0.03 eV of the lowest. The first transition at that point whose mean Kane energy is 1 eV or more lies 0.31 eV higher.", "The polarisations' onsets lie close together: their spread, from where one reaches 1 per μm to where all do, is 0.01 eV.", "Up to 10 eV, the mean ε₂, smoothed by 0.1 eV, has 5 peaks, of which the lowest in energy and the most prominent are 6.9 at 3.3 eV, 10 at 4.1 eV, 10 at 4.7 eV and 11 at 5.4 eV.", "The mean index rises by 0.2894 from 656 to 486 nm, for an Abbe number of 6.5, which doesn't count, since with phonons the crystal would absorb some of that light across its indirect gap.", "Sunlight (AM1.5G) offers 18.5 mA/cm² above the band gap of 1.84 eV, of which a film 500 nm thick on a mirror, with no reflection at its front, absorbs 2.7 by direct transitions. With only the radiative loss of a perfect absorber with that gap, a film's efficiency would be 3.7%. With so indirect a gap a real film also absorbs with a phonon's help, as silicon does, and could be far more efficient."]}, "run_times": {"this_property": ["HSE06 single point with band energies (8 atoms, 98 k-points, bands at 7 k-points): 50 s on 16 vCPUs (Intel Xeon).", "r²SCAN single point with independent-particle optics (8 atoms, 128 k-points, 79 bands, k·p interpolation between the k-points): 33 s on 4 vCPUs (Intel Xeon).", "r²SCAN single point with independent-particle optics (8 atoms, 128 k-points, 1 k-point for the optics, 25 empty bands): 15 s on 4 vCPUs (Intel Xeon).", "Together these used 17 vCPU-minutes."]}}